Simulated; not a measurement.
{"formula": "Ta2Se3", "space_group": "C2/m", "property": "one free layer's structure and bands, and the energy to peel it off the crystal", "method": {"name": "r²SCAN+rVV10", "program": "dft", "known_error": "In our tests its exfoliation energies lay within the wide scatter of measurements for three crystals and 35% under the one measurement for a fourth, and of gapless layers only graphene has been compared, whose work function it put 0.3 eV too low."}, "notes": ["The layer's values leave out spin–orbit coupling.", "The shortest contact between the crystal's layers is Se–Se.", "The layer was relaxed with about 14 Å of vacuum between its images, keeping its symmetry, and wasn't tested for distortions or unstable vibrations. Its cell is converged to about 0.3% by its stress, with any steps made between relaxations in fixed cells.", "The space group and the ground state are the bulk crystal's, as are the sizes of the errors in the later notes, though their warnings about the method hold for the layer too."], "caution": "The crystal's structure or ground state is in some doubt; see the notes after the results.", "values": {"exfoliation_energy_meV_per_Å2": 21.5, "exfoliation_energy_meV_per_atom": 71, "layer_band_gap_eV": 0.0, "layer_work_function_eV": 4.97, "layer_magnetic_order": "none", "layer_thickness_between_outermost_nuclei_Å": 4.67, "layer_strain_when_freed_percent": 0.0, "layer_spacing_in_the_crystal_Å": 6.73, "shortest_contact_between_layers_Å": 3.59}, "structure": {"free_layer": {"layer_group_in_its_standard_setting": "c2/m11", "cell": {"a": 3.329, "b": 10.057, "gamma": 99.53}, "columns": ["element", "x", "y", "height_Å"], "atoms": [["Ta", 0.3025, 0.605, -0.671], ["Ta", 0.9293, 0.8586, -0.219], ["Ta", 0.0707, 0.1414, 0.219], ["Ta", 0.6975, 0.395, 0.671], ["Se", 0.8528, 0.7056, -2.336], ["Se", 0.5121, 0.0243, -1.575], ["Se", 0.1747, 0.3495, -1.292], ["Se", 0.8253, 0.6505, 1.292], ["Se", 0.4879, 0.9757, 1.575], ["Se", 0.1472, 0.2944, 2.336]], "relaxed_in": "r²SCAN+rVV10"}, "bulk_crystal": {"cell": {"a": 13.468, "b": 3.329, "c": 11.851, "beta": 123.22}, "sites": [["Ta", "4i", 0.086, 0, 0.1411], ["Ta", "4i", 0.2543, 0, 0.6066], ["Se", "4i", 0.0799, 0, 0.3533], ["Se", "4i", 0.3171, 0, 0.2886], ["Se", "4i", 0.3964, 0, 0.0271]], "relaxed_in": "r²SCAN+rVV10", "starting_structure": "a calculated one from the Alexandria database"}}, "ground_state": {"method": "r²SCAN+rVV10", "program": "dft", "energy_above_hull_meV_per_atom": 18, "magnetic_order": "none"}, "notes_on_the_results": {"notes": ["The layer's bands touch or nearly do, so in this method any gap is under 0.05 eV.", "The remaining notes are on the crystal's structure and ground state.", "Another structure of this formula, one built by analogy with a form of Nb₂Te₃, in space group C2/m too but with its atoms arranged differently, lies 16 meV per atom below the crystal.", "Another structure of this formula, one from the Materials Project in space group P2_1/m, lies 11 meV per atom below the crystal."]}, "run_times": {"this_property": ["r²SCAN+rVV10 single point, 12 runs (10 atoms): from 18 s (102 k-points, cell with vacuum) to 67 s (1,020 k-points) on 16 vCPUs (AMD EPYC), summing to 8.1 min.", "r²SCAN+rVV10 relaxation in a fixed cell, 4 runs (10 atoms, 102 k-points, cell with vacuum): from 25 s to 42 s (both of those: 5 steps) on 16 vCPUs (AMD EPYC), summing to 2.1 min.", "r²SCAN+rVV10 single point with band energies, 4 runs (10 atoms, 102 k-points, cell with vacuum): from 15 s (bands at 14 k-points) to 29 s (bands at 115 k-points) on 16 vCPUs (AMD EPYC), summing to 90 s.", "Together these used 3.1 vCPU-hours."]}}